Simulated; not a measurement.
{"formula": "Sc2Co3Al", "space_group": "P6_3/mmc", "property": "plasma frequency and Fermi velocity", "method": {"name": "r²SCAN", "program": "The DFT code and BoltzTraP2 26.3.1", "known_error": "In our tests on 28 metals, its plasma frequencies missed the measured ones by 13% in the median and were mostly too high, most of all in the magnets Fe and FeSn, at 1.7 and 2.6 times the measured."}, "notes": ["BoltzTraP2 interpolated the bands from 630 irreducible k-points. The sums over the Fermi surface are at 300 K, without spin–orbit coupling. The plasma frequency is Drude's, unscreened. All electrons are taken to have one mean free path λ, which isn't calculated. Correlations that make electrons heavier are left out.", "These are the figures of the magnetic order that is given, and can change much with that order.", "The remaining notes are on the crystal's structure and ground state.", "r²SCAN can give a metal moments that are too large, or that the real one lacks, and can choose the wrong order."], "values": {"plasma_frequency_eV": 2.89, "rms_fermi_velocity_1e5_m_per_s": 2.58, "resistivity_times_mean_free_path_1e-16_ohm_m2": 18.6, "lowest_plasma_frequency_eV": 2.46, "highest_plasma_frequency_eV": 3.59, "resistivity_times_mean_free_path_along_best_axis_1e-16_ohm_m2": 15.3, "resistivity_times_mean_free_path_along_worst_axis_1e-16_ohm_m2": 20.9, "spin_polarisation_of_current_percent": 20}, "structure": {"cell": {"a": 4.972, "c": 8.207}, "sites": [["Sc", "4f", "1/3", "2/3", 0.0685], ["Co", "6h", 0.8271, 0.6542, 0.25], ["Al", "2a", 0, 0, 0]], "relaxed_in": "r²SCAN", "starting_structure": "a calculated one from the Alexandria database"}, "ground_state": {"method": "r²SCAN", "program": "dft", "energy_above_hull_meV_per_atom": 0, "magnetic_order": "ferromagnetic"}, "notes_on_the_results": {"notes": ["The plasma frequency is 2.46 eV in the ab plane and 3.59 along c, with a root mean square of 2.89.", "The resistivity times λ is 20.9 × 10⁻¹⁶ Ω m² in the ab plane and 15.3 along c, with a harmonic mean of 18.6.", "The mean plasma frequency is 2.24 eV for the majority spin and 1.83 eV for the minority spin, which add in squares. In these sums the two spins have 0.17 and 0.54 states per eV and atom, with root-mean-square velocities of 4.12 and 1.86 × 10⁵ m/s. With one relaxation time, the current's spin polarisation is 20%, in favour of the majority spin."]}, "run_times": {"this_property": ["r²SCAN single point with band energies, 8 runs (12 atoms, 600 k-points, spin-polarised): from 17 s (bands at 105 k-points) to 32 s (bands at 320 k-points) on 16 vCPUs (AMD EPYC), summing to 3.3 min.", "BoltzTraP2, band interpolation and Boltzmann transport, 4 runs (12 atoms, 17 bands): from 8 s (56 irreducible k-points) to 12 s (630 irreducible k-points) on 4 vCPUs (AMD EPYC), summing to 37 s.", "Together these used 56 vCPU-minutes."]}}